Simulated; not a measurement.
{"formula": "CsZn2CrI8", "space_group": "R-3", "property": "electric field gradients and quadrupole couplings", "method": {"name": "r²SCAN+U+rVV10 (U = 1 eV on Cr)", "program": "dft", "known_error": "In our tests on 74 crystals, none a known magnet or with a U, 83 quadrupole couplings lay typically 10% from the measured ones, but small ones can be far off, and in four salts with nearly degenerate d orbitals Fe's Mössbauer splittings were mostly 1.6 to 3 times too large."}, "notes": ["The gradients are for atoms at rest. Vzz is the tensor's principal value of largest size. A coupling is the size of eQVzz/h, for the isotope's tabulated quadrupole moment Q (Stone, IAEA, INDC(NDS)-0833, 2021). A site's number counts its element's sites in the structure's order.", "Spin–orbit coupling is left out, which can move the gradients at and beside I. In our tests it moved some heavy elements' by next to nothing, and Bi's in Bi₂Se₃ by over half.", "The gradients are those of the magnetic state, whose order, uneven filling of the orbitals or slight distortion can give a site a gradient or an asymmetry that the structure's symmetry forbids. Where it makes a site's atoms differ, the largest is given. An NQR line leaves out the hyperfine field of that order, which would split it.", "The remaining notes are on the crystal's structure and ground state.", "In our tests on five chlorides and bromides, the gap in r²SCAN with a U was up to 1.5 eV too narrow.", "With spin–orbit coupling a gap in r²SCAN+U+rVV10 is usually too narrow, so it needn't be nearer the real one than the gap without.", "r²SCAN+U+rVV10 can choose the wrong magnetic order, or give one to a crystal that really has none."], "caution": "Some of these results are doubtful; see the notes after them.", "structure": {"cell": {"a": 7.075, "c": 30.651}, "sites": [["Cs", "3a", 0, 0, 0], ["Zn", "6c", 0, 0, 0.2442], ["Cr", "3b", 0, 0, 0.5], ["I", "6c", 0, 0, 0.3271], ["I", "18f", 0.0063, 0.3604, 0.2191]], "relaxed_in": "r²SCAN+U+rVV10 (U = 1 eV on Cr)", "starting_structure": "a calculated one from the Alexandria database"}, "values": {"sites": {"Cs": {"Vzz_1e21_V_per_m2": 5.28, "asymmetry": 0.0, "isotope": "133Cs", "quadrupole_coupling_size_MHz": 0.438, "highest_NQR_line_MHz": 0.094}, "Zn": {"Vzz_1e21_V_per_m2": -2.86, "asymmetry": 0.0, "isotope": "67Zn", "quadrupole_coupling_size_MHz": 8.44, "highest_NQR_line_MHz": 2.53}, "Cr": {"Vzz_1e21_V_per_m2": -0.155, "asymmetry": 0.0, "isotope": "53Cr", "quadrupole_coupling_size_MHz": 0.56, "highest_NQR_line_MHz": 0.28}, "I1": {"Vzz_1e21_V_per_m2": 41.9, "asymmetry": 0.0, "Vzz_axis": "along c (towards a neighbouring Zn)", "isotope": "127I", "quadrupole_coupling_size_MHz": 697, "highest_NQR_line_MHz": 209}, "I2": {"Vzz_1e21_V_per_m2": 42.9, "asymmetry": 0.99, "isotope": "127I", "quadrupole_coupling_size_MHz": 713, "highest_NQR_line_MHz": 189}}}, "ground_state": {"method": "r²SCAN+U+rVV10", "program": "dft", "energy_above_hull_meV_per_atom": 55, "magnetic_order": "ferromagnetic", "kind_of_order_is_decided_in_this_method": false}, "notes_on_the_results": {"notes": ["By Löwdin's projections, I1's p orbital along the axis of Vzz holds 1.69 electrons, and the two across it 1.89 each on average; I2's p orbital along the axis of Vzz holds 1.64 electrons, and the two across it 1.88 each on average. These counts move charge from anions to cations, so they compare only between sites with like neighbours, and to about 0.03 electron. In our tests such counts followed large changes of a gradient, but not always those of about 10%.", "Where the asymmetry is near 1, Vzz's sign and axis say little.", "The remaining notes are on the crystal's structure and ground state.", "The crystal's relaxation moved far from the starting structure.", "The magnetic order is undecided, since the lowest states are too close to rank with confidence. The spins lie 7.1 Å or more apart and hardly couple, so they would be paramagnetic at all but the lowest temperatures."]}, "run_times": {"this_property": ["r²SCAN+U+rVV10 single point with electric field gradients (12 atoms, 128 k-points, spin-polarised): 75 s on 16 vCPUs (Intel Xeon).", "r²SCAN+U+rVV10 single point (12 atoms, 128 k-points, spin-polarised): 65 s on 16 vCPUs (Intel Xeon).", "Together these used 37 vCPU-minutes."]}}